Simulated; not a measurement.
{"formula": "Lu3Os4Si13", "space_group": "Pm-3n", "property": "optical response and colour of a metal", "method": {"name": "r²SCAN", "program": "dft", "known_error": "In our tests on 21 metals, its reflectance near 633 nm missed the measured one by 4 percentage points in the median, but by 19 to 28 in copper, TiN and AuAl₂, and in an earlier test by 38 in VN."}, "notes": ["The spectrum is that of independent particles, without local fields or spin–orbit coupling. The free electrons' damping isn't calculated, but taken as 0.1 eV. The transitions between bands are smeared by 0.1 eV, and their lifetimes, which would smooth peaks and dips, are left out.", "A reflectance is a flat surface's at normal incidence, and the colour is that of its mirror reflection in daylight. They and ε are means over polarisations. The film is free-standing and has that mean ε, and the sunlight is AM1.5G. The sphere is far smaller than the wavelength, and a value for a range is a mean over photon energy.", "The lowest plasmon is taken as the first energy at which ε₁ rises through zero with an ε₂ under 2, or under 5 if that zero is sharp. The strongest peak of energy loss can lie far higher. Over 8 eV ε₁ often grazes zero, so the plasmon can be many eV wide, and another zero could have counted. Its energy hasn't been tested against measurement."], "values": {"unscreened_plasma_energy_of_free_electrons_eV": 1.98, "lowest_plasmon_eV": 19.74, "interband_onset_eV": null, "reflectance_percent": {"450 nm": 46, "550 nm": 48, "633 nm": 48, "650 nm": 47}, "permittivity_at_633_nm": {"ε1": 18, "ε2": 19}, "interband_ε2": {"0.5 eV": 31, "0.75 eV": 26, "1 eV": 19, "1.25 eV": 15, "1.5 eV": 14, "2 eV": 20, "3 eV": 16, "5 eV": 17}, "colour_CIELAB": {"L*": 75, "a*": 0, "b*": 2, "C*": 2}, "sunlight_absorbed_by_an_opaque_piece_percent": 53, "daylight_through_a_10_nm_film_percent": 22, "absorption_of_a_small_sphere_in_water_um2_per_um3": {"400 to 700 nm": 9.0, "700 to 1350 nm": 4.1}, "mean_interband_ε2_from_800_to_2500_nm": 21}, "structure": {"cell": {"a": 8.719}, "sites": [["Lu", "6c", 0.25, 0, 0.5], ["Os", "8e", 0.25, 0.25, 0.25], ["Si", "2a", 0, 0, 0], ["Si", "24k", 0, 0.1379, 0.2806]], "relaxed_in": "r²SCAN", "starting_structure": "a calculated one from the Materials Project"}, "ground_state": {"method": "r²SCAN", "program": "dft", "energy_above_hull_meV_per_atom": 113, "magnetic_order": "none"}, "notes_on_the_results": {"notes": ["The mean ε₁ first rises through zero at 0.34 eV, but with an ε₂ of 36 that is too damped to count as a plasmon. The lowest zero that is sharp, or has little loss, is the plasmon at 19.74 eV.", "Up to 8 eV, the mean ε₂ of the transitions between bands has a local peak of 20 at 2.1 eV. It is already over 1 at 0.3 eV, the lowest energy that is looked at, so no onset is given. A clear window, in which it stays under 1 just above the plasmon, is looked for only where the plasmon lies under 5 eV.", "The absorption of a small sphere of it in water has no strong, clear peak between 0.5 and 5 eV, but rises to 31 μm² per μm³ by 5 eV. The sphere's plasmon needs ε₁ near −3.5 and a small ε₂."]}, "run_times": {"this_property": ["r²SCAN single point with independent-particle optics (40 atoms, 5×5×5 k-mesh, 460 bands, k·p interpolation between the k-points): 72 s on 16 vCPUs (Intel Xeon)."]}}